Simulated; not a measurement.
{"formula": "Ba4BiAsO", "space_group": "Cmcm", "property": "refractive index and optical absorption", "method": {"name": "r²SCAN+rVV10 by independent particles, moved to HSE06's gap, without excitons, local fields, phonons or spin–orbit coupling", "program": "dft", "known_error": "In our tests on 54 crystals with direct gaps over 1.2 eV, it missed the refractive index measured below the gap by 3% on average, while Abbe numbers were about a quarter too high, and absorption near the edge was often only half the measured."}, "notes": ["If p, d or f levels of Bi form a band edge, spin–orbit coupling mixes them, which can shrink the spread between polarisations.", "The onsets share the error of HSE06's gap. In our tests on 56 compounds of Tl, Pb or Bi, HSE06 without spin–orbit coupling missed the measured gap by 0.5 eV on average, and was usually too wide.", "Coordinates of k are in the reciprocal axes of the conventional cell.", "The remaining notes are on the crystal's structure and ground state.", "The ground state's two gaps alone don't show whether spin–orbit coupling has inverted the bands.", "Without spin–orbit coupling, the gap in r²SCAN+rVV10 of a compound of Pb, Bi or Po can be far wider than the real one, as it is in PbTe and Bi₂Te₃.", "With spin–orbit coupling a gap in r²SCAN+rVV10 is usually too narrow, unless the bands are inverted, so it needn't be nearer the real one than the gap without."], "caution": "Some of these results are doubtful; see the notes after them.", "values": {"refractive_index_at_long_wavelengths": 2.87, "electronic_permittivity": 8.23, "refractive_index_at_589_nm": 3.51, "refractive_index_at_589_nm_by_polarisation": {"along a": 3.42, "along b": 3.75, "along c": 3.37}, "birefringence_at_long_wavelengths": 0.073, "birefringence_at_589_nm": 0.383, "abbe_number": null, "onset_of_direct_absorption_at_1_per_μm_eV": 1.18, "onset_above_band_gap_eV": 0.04, "onset_of_direct_absorption_at_10_per_μm_eV": 2.07, "direct_absorption_at_589_nm_per_μm": 11, "efficiency_of_an_ideal_solar_cell_0.5_μm_thick_by_direct_absorption_percent": 31.3}, "structure": {"cell": {"a": 7.333, "b": 18.042, "c": 7.379}, "sites": [["Ba", "4c", 0, 0.0649, 0.25], ["Ba", "4c", 0, 0.4143, 0.25], ["Ba", "8d", 0.25, 0.25, 0], ["Bi", "4c", 0, 0.6089, 0.25], ["As", "4c", 0, 0.8825, 0.25], ["O", "4c", 0, 0.2635, 0.25]], "relaxed_in": "r²SCAN+rVV10", "starting_structure": "a calculated one from the Alexandria database"}, "ground_state": {"method": "r²SCAN+rVV10", "program": "dft", "energy_above_hull_meV_per_atom": 19, "magnetic_order": "none"}, "notes_on_the_results": {"notes": ["Every transition is moved up by 0.26 eV, which makes the least direct gap 1.15 eV, as in HSE06. That is also its band gap, to within 0.02 eV.", "The transition across r²SCAN+rVV10's least direct gap, at the zone-boundary point k = (0, 1, 0), is allowed: its Kane energy 2|p|²/m is 2.65 eV, as a mean over polarisations (4.1 along a, 0.00 along b and 3.9 along c). That is summed over the 2 transitions within about 0.03 eV of the lowest.", "Some polarisation reaches 1 per μm at 1.16 eV, and at 1.67 eV all of them do, a spread of 0.50 eV. By axis, it is first reached at 1.17 eV along a, 1.67 eV along b and 1.16 eV along c.", "Up to 8 eV, the mean ε₂, smoothed by 0.1 eV, has peaks of 9.8 at 2.8 eV, 8.8 at 3.7 eV and 8.2 at 4.5 eV.", "Light of 589 nm lies above the direct gap, so the index there is the real part of a complex one, which we haven't tested and which can change fast with the wavelength. The mean index rises by 0.2125 from 656 to 486 nm, for an Abbe number of 11.8, which doesn't count, since the crystal absorbs at or near those wavelengths.", "Sunlight (AM1.5G) offers 43.1 mA/cm² above the band gap of 1.14 eV, of which a film 500 nm thick on a mirror, with no reflection at its front, absorbs 40.3. With only the radiative loss of a perfect absorber with that gap, a film's efficiency would be 31.3%.", "Spin–orbit coupling, which is left out, narrows the least direct gap by 0.39 eV, and may move the onsets by as much. A solar cell's efficiency could be far from this one.", "The remaining notes are on the crystal's structure and ground state.", "The crystal lies 19 meV per atom above another structure of this formula, one from OQMD in space group I4mm."]}, "run_times": {"this_property": ["HSE06 single point with band energies (14 atoms, 36 k-points, bands at 2 k-points): 27 s on 32 vCPUs (AMD EPYC).", "r²SCAN+rVV10 single point with independent-particle optics (14 atoms, 72 k-points, 200 bands, k·p interpolation between the k-points): 2.4 min on 4 vCPUs (AMD EPYC).", "r²SCAN+rVV10 single point with independent-particle optics (14 atoms, 72 k-points, 1 k-point for the optics, 64 empty bands): 62 s on 4 vCPUs (AMD EPYC).", "Together these used 28 vCPU-minutes."]}}